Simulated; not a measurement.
{"formula": "HfRh6Ga5", "space_group": "Cmmm", "property": "electric field gradients and quadrupole couplings", "method": {"name": "r²SCAN", "program": "dft", "known_error": "In our tests on 74 crystals, 83 quadrupole couplings of various elements lay typically 10% from the measured ones, and within 25% four times in five, though small ones can be far off."}, "notes": ["The gradients are for atoms at rest. Vzz is the tensor's principal value of largest size. A coupling is the size of eQVzz/h, for the isotope's tabulated quadrupole moment Q (Stone, IAEA, INDC(NDS)-0833, 2021). A site's number counts its element's sites in the structure's order.", "Spin–orbit coupling is left out, which can move the gradients at and beside Hf. In our tests it moved some heavy elements' by next to nothing, and Bi's in Bi₂Se₃ by over half."], "caution": "Some of these results are doubtful; see the notes after them.", "values": {"sites": {"Hf": {"Vzz_1e21_V_per_m2": 1.15, "asymmetry": 0.41, "isotope": "177Hf", "quadrupole_coupling_size_MHz": 93.9, "highest_NQR_line_MHz": 19.8}, "Rh1": {"Vzz_1e21_V_per_m2": -1.99, "asymmetry": 0.19}, "Rh2": {"Vzz_1e21_V_per_m2": 3.94, "asymmetry": 0.4}, "Ga1": {"Vzz_1e21_V_per_m2": -3.64, "asymmetry": 0.61, "Vzz_axis": "along c", "isotope": "69Ga", "quadrupole_coupling_size_MHz": 15.1, "highest_NQR_line_MHz": 7.99}, "Ga2": {"Vzz_1e21_V_per_m2": 0.26, "asymmetry": 0.96, "Vzz_axis": "along b", "isotope": "69Ga", "quadrupole_coupling_size_MHz": 1.06, "highest_NQR_line_MHz": 0.604}, "Ga3": {"Vzz_1e21_V_per_m2": -1.5, "asymmetry": 0.95, "Vzz_axis": "along c", "isotope": "69Ga", "quadrupole_coupling_size_MHz": 6.2, "highest_NQR_line_MHz": 3.54}}}, "structure": {"cell": {"a": 4.19, "b": 12.565, "c": 6.443}, "sites": [["Hf", "2a", 0, 0, 0], ["Rh", "4l", 0, 0.5, 0.2635], ["Rh", "8n", 0, 0.1699, 0.2552], ["Ga", "2d", 0, 0, 0.5], ["Ga", "4i", 0, 0.333, 0], ["Ga", "4j", 0, 0.335, 0.5]], "relaxed_in": "r²SCAN", "starting_structure": "a calculated one from the Alexandria database"}, "ground_state": {"method": "r²SCAN", "program": "dft", "energy_above_hull_meV_per_atom": 6, "magnetic_order": "none"}, "notes_on_the_results": {"notes": ["At Ga2, a coarser mesh of k-points changes the gradient by 6%.", "By Löwdin's projections, Ga1's p orbital along the axis of Vzz holds 0.83 electrons, and the two across it 0.70 each on average; Ga2's p orbital along the axis of Vzz holds 0.76 electrons, and the two across it 0.75 each on average; Ga3's p orbital along the axis of Vzz holds 0.76 electrons, and the two across it 0.72 each on average. These counts move charge from anions to cations, so they compare only between sites with like neighbours, and to about 0.03 electron. In our tests an imbalance of under 0.2 electron followed the gradient poorly.", "At Hf, Rh1 and Rh2, a coarser mesh of k-points may change the gradient by up to a quarter, or by 0.04 × 10²¹ V/m² where it is small.", "Where the asymmetry is near 1, Vzz's sign and axis say little."]}, "run_times": {"this_property": ["r²SCAN single point with electric field gradients, 2 runs (12 atoms): 12 s (540 k-points) and 24 s (1,050 k-points) on 16 vCPUs (AMD EPYC).", "r²SCAN single point (12 atoms, 540 k-points): 18 s on 16 vCPUs (AMD EPYC).", "Together these used 14 vCPU-minutes."]}}